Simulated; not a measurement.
{"material": "amorphous Ge₄₁As₂₅Se₃₄", "family": "selector and phase-change alloys", "design": {"base": "Ge", "second": "As", "second_percent": 25, "third": "Se", "third_percent": 34, "fourth": null, "fourth_percent": 0}, "nominal_atomic_percent": {"As": 25.0, "Ge": 41.0, "Se": 34.0}, "method": "A learned potential (a NEP) cooled 6 melts of about 100 atoms (starting temperature 1200 K) at 0.7 K/ps, under 0.3 GPa, and another, PET-MAD, annealed them. r²SCAN+rVV10 then relaxed each glass's atoms and volume at 0 K. The melts were cooled under a load, which was chosen to bring six trial glasses near their measured densities. So fast a quench leaves more disorder than a real glass has, and the composition may really crystallise or unmix. VASP then calculated the cells in r²SCAN+rVV10 at one k-point, without spin. A learned potential proposes how the ions follow a strain or a field, and directions in which it slides are pinned. That can leave one cell's modulus a fifth too high. The moduli are Voigt's averages, an upper bound. Neighbours are counted within 0.4 Å of the sum of their covalent radii but not across four-membered rings, and their means are over the atoms. The mean bond length averages each kind of bond's median. The formation energy is from the elements' crystals and molecules, with no correction. The electrons' responses are plain r²SCAN's. The spectrum is of independent electrons on a finer mesh, with the empty bands raised by HSE06's shift. Tauc's line is fitted where α is 100,000 to 400,000 per cm. The index is at 1550 nm, from that spectrum alone. The index leaves out the defects' absorption, below the Tauc gap or under 0.25 eV in r²SCAN. A nearly gapless cell's index can be a fifth from the others'.", "check_against_measurements": {"summary": "Against measurements on chalcogenide films and glasses, this method's mean error, and its root-mean-square error in a change, were: density 3% low and 4% (32 cases, and 1 with no value); Young's modulus 14% low and 20% (32 cases); index 7% high and 11% (18 cases); dielectric constant κ 4% high and 24% (8 cases, and 2 with no value); Tauc gap 22% low and 29% (27 cases). Over amorphous materials of all sorts, they were 1% high and 2% for 50 bond lengths, and 1% high and 13% for 53 coordination numbers. Between like materials the Tauc gap did no better than predicting no change. There were too few cases to judge dielectric constant κ. No formation energy or thermal conductivity was compared.", "properties": {"density": {"bar": "met", "least_change_taken_as_resolved": "10%"}, "Young's modulus": {"bar": "missed, with an error in a change of 20%, against a bar of 13% and 44% for predicting no change", "least_change_taken_as_resolved": "22%"}, "refractive index": {"bar": "missed, with an error in a change of 11%, against a bar of 3.5% and 22% for predicting no change", "least_change_taken_as_resolved": "13%"}, "mean bond length": {"bar": "missed, with an error in a change of 2.7% among films, against a bar of 2% and 22% for predicting no change", "least_change_taken_as_resolved": "4%"}, "mean coordination number": {"bar": "missed, with an error in a change of 13% (15% among films), against a bar of 10% and 69% for predicting no change", "least_change_taken_as_resolved": "17%"}}, "failed": {"Tauc gap, between like materials": "an error in a change of 29%, against a bar of 9% and 24% for predicting no change"}}, "remarks": ["Tauc's line is fitted to the cells' mean r²SCAN spectrum of independent electrons, raised by that much, where α is 100,000 to 400,000 cm⁻¹."], "density_g_per_cm3": {"mean": 4.856, "standard_error": 0.02, "cells": 6}, "youngs_modulus_gpa": {"mean": 36.081, "standard_error": 0.844, "cells": 6}, "refractive_index": {"mean": 3.962, "standard_error": 0.081, "cells": 4}, "static_dielectric_constant": {"mean": 20.205, "standard_error": 0.962, "cells": 4}, "tauc_gap_ev": {"mean": 0.752, "standard_error": 0.056, "cells": 4}, "mean_coordination": {"mean": 3.077, "standard_error": 0.014, "cells": 6}, "mean_bond_length_angstrom": {"mean": 2.469, "standard_error": 0.005, "cells": 6}, "formation_energy_ev_per_atom": {"mean": -0.041, "standard_error": 0.002, "cells": 6}, "neighbours": {"As": {"As": {"number": 1.067, "median_distance_angstrom": 2.486}, "Ge": {"number": 1.88, "median_distance_angstrom": 2.494}, "Se": {"number": 0.207, "median_distance_angstrom": 2.413}}, "Ge": {"As": {"number": 1.146, "median_distance_angstrom": 2.494}, "Ge": {"number": 0.846, "median_distance_angstrom": 2.534}, "Se": {"number": 1.732, "median_distance_angstrom": 2.438}}, "Se": {"As": {"number": 0.152, "median_distance_angstrom": 2.413}, "Ge": {"number": 2.088, "median_distance_angstrom": 2.438}}}, "spectrum": {"note": "Near and below the gap it includes the defect states that so fast a quench leaves.", "photon_energy_ev": [0.3, 0.8, 1.3, 1.8, 2.3, 2.8, 3.3, 3.8], "epsilon_2": [0.0, 1.826, 4.429, 7.571, 9.582, 11.287, 12.531, 13.181]}, "notes_on_the_results": {"remarks": ["HSE06's highest filled and lowest empty levels at Γ, which may be a defect's, lie 0.82, 0.65, 0.97, 0.94 eV apart in the cells. It puts the six levels on each side of the gap 0.34 eV further apart, on average, than r²SCAN does.", "The cells' own indices are 3.853, 4.212, 3.920, 3.874, and those cells' mean density is 4.872 g/cm³.", "These cells' mean spectrum absorbs at the index's wavelength (α is about 20,000 cm⁻¹), so that figure is the real part."]}, "run_times": ["melt and quench on a learned NEP in LAMMPS, and an anneal on PET-MAD-S 1.6, 6 runs (97 to 103 atoms): 805 to 1,254 s each on 4 vCPUs (AMD EPYC, Intel Xeon).", "r²SCAN+rVV10 relaxation in VASP, 6 runs (97 to 103 atoms): 461 to 1,776 s each on 16 vCPUs (AMD EPYC, Intel Xeon).", "r²SCAN response to a field in VASP, 4 runs (97 to 103 atoms): 1,574 to 2,374 s each on 16 vCPUs (AMD EPYC, Intel Xeon).", "r²SCAN+rVV10 force constants in VASP, 4 runs (97 to 103 atoms): 390 to 998 s each on 16 vCPUs (AMD EPYC, Intel Xeon).", "r²SCAN+rVV10 elastic constants in VASP, 6 runs (97 to 103 atoms): 551 to 1,034 s each on 16 vCPUs (AMD EPYC, Intel Xeon).", "HSE06 levels in VASP, 4 runs (97 to 103 atoms): 134 to 203 s each on 16 vCPUs (AMD EPYC, Intel Xeon).", "r²SCAN optical spectrum in VASP, 4 runs (97 to 103 atoms): 372 to 501 s each on 16 vCPUs (AMD EPYC)."]}